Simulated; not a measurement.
{"property": "core-level binding energies and their shifts (XPS)", "surface": "bare Co(0001)", "species": "O3 (ozone), adsorbed whole. 2 of its O are each bonded to 1 Co of the surface.", "structure_from": "r²SCAN+rVV10 in our DFT code relaxed it, after a search with a learned potential. It's the lowest structure found in which the adsorbate stays whole, but the search also met a lower product of a reaction. In that functional it lies at -3.15 eV from the clean slab and the free adsorbate.", "series": ["Core levels after adsorption of oxidants on bare Co(0001), changing the oxidant", "Core levels after adsorption of O3 on the close-packed faces of bare metals, changing the metal", "Core levels after adsorption of O3 on the metals, nitrides and oxides that meet in selective deposition, changing the surface"], "slab": "The slab was cut from the bulk crystal, with 4 atomic layers. The lowest 2 are held at the bulk's places. Here its cell has 64 Co and 3 O in all, on 0.84 nm², which makes 1.19 of the added species per nm².", "definition": "A binding energy is the energy that takes one electron out of that atom's core shell, with the other electrons relaxed and the nuclei held, as in the main line of an X-ray photoelectron spectrum (XPS). It counts from the Fermi level. For a shift from a gas, the clean face's work function is added. A shift is this line less the other, so that a positive one is a higher binding energy. Its initial-state part is the change in the depth of the shell's Kohn–Sham level without a hole, and its final-state part is the rest, which is negative where the hole is better screened. Satellites, multiplets and vibrations are left out.", "method": "Plane-wave PAW DFT in VASP 6.6.1, in r²SCAN, RPBE and PBEsol, all on that one structure, with a cutoff of 450 eV, real-space projectors, Gaussian smearing of 0.15 eV, a shifted 3×3 mesh, and the Coulomb kernel cut off across the vacuum. The PAW files are Co and O. Each energy is the difference of two self-consistent total energies, with and without the hole (ΔSCF). The hole is spherical and has no spin, and the rest of the core is frozen. The runs are spin-polarised, with a free moment. The electron goes to the Fermi level. Our own classical correction, for a charge and its mirror image with the calculated dipole, takes out the repulsion of the hole's periodic images. Charges are Bader's, from critic2, and count the hole's own. They're only a rough guide to a shift, since a hole makes its atom's basin swell, and the border between two atoms of one element moves easily. So a species' gain of Bader electrons overstates what the hole draws from the slab, most of all where its atom is bonded to the surface. A bond here is a distance within about 0.4 Å of the sum of two covalent radii.", "scale": "The calculation gives only differences, so each functional is made to match one measured line of each element, which no shift depends on: O 1s at 539.9 eV in H2O gas (as given by Ozaki et al., 2016); Co 2p3/2 at 778.06 eV from the Fermi level in CoTe₂ (as given by Shelke et al., 2025).", "known_errors": "Our lab check was on faces of metals, clean and with atoms or small molecules. r²SCAN missed 19 measured shifts of the substrate's own top atoms by 0.07 eV on average, or 20% of their mean size (RPBE by 0.06 eV and PBEsol by 0.06 eV), and by 0.1 at most, and had the right sign in 15 of the 15 of 0.2 eV or more. It missed 34 binding energies by 0.20 eV on average, or 0.05% (RPBE by 0.26 eV and PBEsol by 0.27 eV), and by 0.7 at most. In a change of those from one species or surface to another it missed by 0.29 eV, or 23% of the changes' mean size. That met our own marks. The scale of Co is set in a metallic crystal, and carries over to other materials less well. On such scales r²SCAN's binding energies of gases were off from measurements by -0.1 to +0.1 eV for Sn, -1.2 to -0.3 eV for Ti, -1.1 to -0.3 eV for Cr, +0.3 to +0.4 eV for Fe and +0.2 to +0.9 eV for Co (at most 0.3%), and no other element was tested. A distance between such a line and another element's has that error too, and shifts between like compounds should be surer. On the molecules by which we chose the PAW files, r²SCAN's shifts differed on average from those of all-electron PySCF, whose whole core relaxes, by 0.03 eV for O (2%; 8 molecules; 0.05 eV in the final-state part alone) and 0.04 eV for Co (5%; 2 molecules; 0.17 eV in the final-state part alone). In tests on Al, Cu or Ru, a line moved by 0.02 eV on average and 0.07 at most with the holes twice as far apart, at the same coverage (6 holes, in PBEsol); by 0.01 eV on average and 0.02 at most with a finer k-mesh (6 holes, in PBEsol); by 0.04 eV on average and 0.14 at most with a cutoff of 600 eV and exact projectors (6 holes, in r²SCAN). At the top of a tall species the holes' distance moved one by 0.11 eV. No thicker slab of a metal was tested. No shift of a surface species from a free molecule was checked against measurements, and such a one also has the error of the face's vacuum level. The lines are for this coverage, and include the field of the species in the other cells. In three PBEsol tests outside metals, a quarter of the coverage moved a line by 0.14 to 0.37 eV, or 14 to 27% of the species' change to the vacuum level. A line also depends on its structure: bonds 0.02 Å shorter moved one molecule's Hf 4f by 0.22 eV.", "substrate": {"about": "Its own lines are of a hole in a supercell of 36 atoms of the bulk crystal, at the slab's calculated lattice. The scales' crystals have lattices of their own, so even a pure metal's line can differ a little from the one that sets its scale.", "binding_energy_eV": {"Co 2p3/2": {"r²SCAN": 778.42, "RPBE": 778.29, "PBEsol": 778.35}}, "clean_face's_work_function_eV": {"r²SCAN": 5.01, "RPBE": 4.78, "PBEsol": 5.1}, "work_function_with_the_species_in_r²SCAN_eV": 5.49}, "lines": [{"line": "O 1s", "atom": "O1", "which_is": "O in O3, bonded to O, and to Co of the surface", "atoms_like_it_with_itself": 2, "bond_lengths_ang": {"O": [1.39], "surface Co": [1.82]}, "height_over_the_clean_face's_outermost_heavy_atom_ang": 2.0, "binding_energy_eV": {"r²SCAN": 530.61, "RPBE": 530.62, "PBEsol": 530.81}, "shifts": [{"from": "free O3's O bonded to O", "eV": {"r²SCAN": -6.13, "RPBE": -6.17, "PBEsol": -5.86}, "initial-state_part_in_r²SCAN_eV": -1.28, "final-state_part_in_r²SCAN_eV": -4.85}], "in_r²SCAN": {"bader_charge_without_and_with_the_hole_e": [-0.46, -0.33], "species'_gain_of_bader_electrons_with_the_hole": 0.78, "moment_without_and_with_the_hole_muB": [0.21, 0.02], "correction_for_the_hole's_images_already_included_eV": -0.01}}, {"line": "O 1s", "atom": "O2", "which_is": "O in O3, bonded to 2 O", "atoms_like_it_with_itself": 1, "bond_lengths_ang": {"O": [1.39, 1.39]}, "height_over_the_clean_face's_outermost_heavy_atom_ang": 2.8, "binding_energy_eV": {"r²SCAN": 532.59, "RPBE": 532.64, "PBEsol": 532.8}, "shifts": [{"from": "free O3's O bonded to 2 O", "eV": {"r²SCAN": -9.69, "RPBE": -9.6, "PBEsol": -9.34}, "initial-state_part_in_r²SCAN_eV": -4.43, "final-state_part_in_r²SCAN_eV": -5.26}], "in_r²SCAN": {"bader_charge_without_and_with_the_hole_e": [0.02, -0.02], "species'_gain_of_bader_electrons_with_the_hole": 0.89, "moment_without_and_with_the_hole_muB": [0.12, -0.02], "correction_for_the_hole's_images_already_included_eV": -0.01}}, {"line": "Co 2p3/2", "atom": "Co3", "which_is": "surface Co bonded to 9 Co, and to O of the species", "atoms_like_it_with_itself": 2, "bond_lengths_ang": {"Co": "2.45 to 2.59", "species O": [1.82]}, "height_over_the_clean_face's_outermost_heavy_atom_ang": 0.2, "doubt": "The atom has a moment, so its measured line is split by the hole's spin, and this is only about the mean of those parts.", "binding_energy_eV": {"r²SCAN": 778.57, "RPBE": 778.37, "PBEsol": 778.41}, "shifts": [{"from": "the substrate's own line", "eV": {"r²SCAN": 0.16, "RPBE": 0.08, "PBEsol": 0.06}, "initial-state_part_in_r²SCAN_eV": 0.1, "final-state_part_in_r²SCAN_eV": 0.06}], "in_r²SCAN": {"bader_charge_without_and_with_the_hole_e": [0.23, 0.1], "moment_without_and_with_the_hole_muB": [1.87, 0.56], "correction_for_the_hole's_images_already_included_eV": 0.0}}], "agreement_of_the_functionals": {"shifts_whose_sign_they_agree_on": 2, "shifts_whose_sign_they_disagree_on": 0, "other_shifts_within_0.1_eV_of_zero_in_one_or_more": 1, "their_mean_span": "0.25 eV, or 5% of the shifts' mean size"}, "clean_face's_top_atoms'_binding_energies_in_r²SCAN_eV": ["Co bonded to 9 Co, 0.0 Å deep: 778.28", "Co bonded to 12 Co, 1.9 Å deep: 778.47"], "structure": {"about": "In Å, with z along the outward normal. The atoms with lines are numbered, and the rest of the species and the slab's nearest atoms follow.", "cell_ang": [[9.853, 0.0, 0.0], [-4.927, 8.533, 0.0], [0.0, 0.0, 19.0]], "atoms": ["O1 0.00 0.00 0.00", "O2 0.52 1.04 0.76", "Co3 0.10 -0.17 -1.81", "O 1.16 2.02 0.00", "Co 1.36 2.02 -1.81", "Co 1.33 -2.27 -2.05", "Co -1.15 -2.28 -2.06", "Co -2.37 -0.14 -2.05", "Co 2.57 -0.14 -2.05", "Co -1.12 2.00 -2.08", "Co 1.29 0.60 -3.88", "Co 0.09 -1.53 -3.95", "Co -1.14 0.57 -3.96", "Co -4.83 -4.39 -2.05", "Co -2.36 -4.38 -2.06", "Co 3.80 2.00 -2.05", "Co 2.55 -1.54 -3.98", "Co -2.38 -1.55 -3.97"]}, "run_times": ["the ground state of a slab in VASP, in PBEsol and then RPBE and then r²SCAN (67 atoms): 3,170 s on 16 vCPUs (Intel Xeon).", "a core hole of a slab in VASP, in PBEsol and then RPBE and then r²SCAN, 3 runs (67 atoms): 3,974 to 4,395 s each on 16 vCPUs (AMD EPYC, Intel Xeon)."]}